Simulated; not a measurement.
{"formula": "Sc5SbSe5", "space_group": "C2/m", "property": "surface energy and work function", "of": {"face": "(2 0 -1)", "terminations": ["Sc3SbSe2, with Sc2Se3 at 2.75 Å beneath it as cut", "Sc2Se3, with Sc3SbSe2 at 2.75 Å beneath it as cut"]}, "method": {"name": "r²SCAN on a slab", "program": "dft", "known_error": "In our r²SCAN tests, work functions were 0.2 eV too low on average and up to 0.7 (37 faces of 16 crystals), and five elements' mean surface energies within 21% of measurement; compounds' are untested."}, "notes": ["The surface stress is rough: in our test on one face of a metal, it went from 0.8 to 1.9 N/m with the mesh and the thickness.", "The cut breaks 8.7 Sc–Se (2.70 to 2.78 Å) and 2.2 Sc–Sb (2.82 Å) bonds per nm², for the two new faces together.", "The slab's two sides differ, so its energy and stress are their means, and any pair of numbers is in the order of the terminations.", "The slab is bare and stoichiometric. A learned potential (PET-OMat) chose its cut and starting positions, from which r²SCAN relaxed it, with its middle held. A reconstruction may have been missed, and no other thickness was tried.", "The values leave out spin–orbit coupling."], "structure": {"cell": {"a": 12.305, "b": 5.545, "c": 7.801, "beta": 108.23}, "sites": [["Sc", "2a", 0, 0, 0], ["Sc", "4i", 0.3316, 0, 0.6544], ["Sc", "4i", 0.3342, 0, 0.1802], ["Sb", "2b", 0, 0.5, 0], ["Se", "2d", 0, 0.5, 0.5], ["Se", "4i", 0.1647, 0, 0.3344], ["Se", "4i", 0.1714, 0, 0.8391]], "relaxed_in": "r²SCAN", "starting_structure": "a calculated one from the Alexandria database", "slab": {"atoms": 22, "thickness_A": 11.0, "surface_cell": {"a": 5.55, "b": 8.74, "gamma": 71.5}}}, "values": {"mean_surface_energy_J_per_m2": 0.51, "work_function_eV": [3.59, 3.61], "mean_tensile_surface_stress_averaged_over_directions_N_per_m": 1.4, "outer_atoms_move_out_from_slab_middle_A": [{"Sc": -0.19, "Se": {"least": 0.06, "greatest": 0.29}, "Sb": 0.37}, {"Sc": -0.1, "Se": 0.03}]}, "ground_state": {"method": "r²SCAN", "program": "dft", "energy_above_hull_meV_per_atom": 38, "magnetic_order": "none"}, "run_times": {"this_property": ["The learned potential PET-OMat, first guess at the structure, which DFT may not use (11 atoms): 9 s on 4 vCPUs (AMD EPYC).", "The learned potential PET-OMat, screening and relaxations of candidate slabs, 3 runs (at most 112 atoms): from 19 s (1 face) to 4.5 min (15 faces) on 16 vCPUs, summing to 5.4 min.", "r²SCAN relaxation in a fixed cell (44 atoms, 15 k-points, cell with vacuum, 4 steps): 4 s on one H100 GPU.", "r²SCAN relaxation in a fixed cell, 3 runs (cell with vacuum, 5 steps): from 40 s (22 atoms, 49 k-points) to 97 s (44 atoms, 24 k-points) on 16 vCPUs (AMD EPYC), summing to 3.0 min.", "r²SCAN single point, 2 runs: 3.5 min (11 atoms, 1,200 k-points) and 7.8 min (44 atoms, 35 k-points, cell with vacuum) on 4 vCPUs.", "r²SCAN single point, 6 runs: from 25 s (11 atoms, 900 k-points) to 95 s (22 atoms, 486 k-points) on 16 vCPUs (AMD EPYC), summing to 6.0 min.", "Together these used 4.6 vCPU-hours and 4 s of an H100.", "These runs were for 4 cuts of its faces together."]}}